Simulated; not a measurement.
{"material": "amorphous Si₀.₆Zn₀.₄O₁.₆ on monolayer WSe₂", "family": "amorphous insulators on monolayer channels", "design": {"channel": "WSe2", "host": "Si", "guest": "Zn", "share": 0.4, "nitrogen": 0}, "what": "one periodic stack of amorphous Si₀.₆Zn₀.₄O₁.₆ and monolayer WSe₂, with two interfaces", "formula": "W12Zn22H8O92Se24Si33", "method": "A stack is periodic, with one perfect trigonal prismatic sheet of 12 formula units between the two faces of a film of the insulator. The film was melted and quenched alone by the learned potential PET-MAD, with every mass set to 25 u, and four hydrogens on each face, which extra anions balance (two H₂O in an oxide). Restraints kept it within 21 Å, the anions apart, and each hydrogen on an anion near its face. That potential, with D3's dispersion, laid the sheet on the film and set the stack's height. Then r²SCAN+rVV10 relaxed its atoms for up to about eight steps at Γ, and r²SCAN at one other k-point lined up the sheet and the film's middle by the potentials at their atoms. The insulator's edges are medians over 6 cells of the glass alone, which PET-MAD quenched and r²SCAN relaxed. They are from PBE0 with 1/ε∞ of exact exchange, in one snapshot of PET-MAD's zero-point and 300 K vibrations. The sheet is cut from the 2H crystal, as r²SCAN+rVV10 relaxes that. Its edges are the free sheet's in HSE06, each moved as spin–orbit coupling moves r²SCAN's. The code is our DFT code, but for the crystal, the spin–orbit shifts and the glass's ε∞, which are VASP's.", "check_against_measurements": {"summary": "This method failed its check, against 20 barriers for holes by photoemission on MoS₂ and WS₂ of one or more layers. A change of insulator was 1.31 eV off (root mean square), where 0.5 was allowed and predicting no change gives 1.28. The values were 1.0 eV off, and the worst, one each of TiO₂ and ZnO, 2.5 eV. Three changes of channel on silica were 0.95 eV off, against 0.57. Six conduction edges by internal photoemission were from 0.4 eV too low to 1.4 eV too high. These figures are from before hydrogen was tethered to the anions in the melt. The channel's gap, which the barrier for electrons subtracts, is unchecked, as are the density, the permittivity and the bonds.", "properties": {}}, "caveats": ["The barriers rest on the dipoles of the film's faces, which the potential and the assumed amount of hydrogen set, and the standard errors leave that out. The potential feels no long-range field, and nothing keeps a film unpolarised. So a stack's barriers are for the film's middle, between faces whose own can differ by 2 eV. An insulator that is grown on a sheet may meet it quite differently, and its screening of the sheet's gap isn't included.", "A stack has a gap if r²SCAN gives it over 0.3 eV at its one k-point. The others are averaged in, and the mean is unsound if they are the majority.", "By our own rule, a cell is partly crystallised if its cations' strongest Bragg peak is over half a perfect crystal's. Glassy ones have 0.15 to 0.4 of it, and some lie between.", "The hybrid's gaps of these glasses can miss those of real films by about 2 eV either way. Silica's is 9.9 eV against a measured 8.9 (Afanas'ev and Stesmans, 2000).", "The quick quench leaves defects in some films, such as molecules of water, or silicon with under four anions."], "against_photoemission": "This very pair wasn't compared. In the check's SiO₂ on multilayer WSe₂, the insulator's conduction edge over the channel's valence edge is 0.41 eV below one group's measured value. This design may miss by another amount.", "this_stack": {"electron_barrier_ev": 0.376, "hole_barrier_ev": 4.882, "r2scan_gap_at_one_k_point_ev": 1.51}, "mean_of_all_stacks": {"electron_barrier_ev": 1.11, "hole_barrier_ev": 4.145, "percent_with_a_gap": 93.75}, "partly_crystallised": false, "strongest_bragg_peak_of_the_cations": 0.187, "closest_pair_across_without_hydrogen": {"atoms": "Se–O", "angstrom": 2.99}, "hydrogens_on_no_anion": 0, "oxygens_with_two_or_more_hydrogens": 1, "silicons_with_under_four_anions": 0, "quench_ps": 15.0, "structure_from_learned_potential": {"lattice_angstrom": [[11.424, 0.0, 0.0], [-5.712, 9.894, 0.0], [0.0, 0.0, 27.746]], "sites_fractional": [["W", 0.1783, 0.6901, 0.0584], ["Se", 0.8458, 0.3571, 0.9979], ["Se", 0.8469, 0.3593, 0.1158], ["W", 0.3452, 0.0233, 0.0589], ["Se", 0.0133, 0.6923, 0.9981], ["Se", 0.0113, 0.6896, 0.1185], ["W", 0.1774, 0.1893, 0.0596], ["Se", 0.8445, 0.8555, 0.9995], ["Se", 0.845, 0.8567, 0.119], ["W", 0.345, 0.5244, 0.0591], ["Se", 0.0122, 0.1883, 0.9986], ["Se", 0.0107, 0.191, 0.1187], ["W", 0.5116, 0.857, 0.0593], ["Se", 0.1808, 0.5248, 0.9981], ["Se", 0.1777, 0.5235, 0.1185], ["W", 0.5121, 0.3563, 0.059], ["Se", 0.1783, 0.0241, 0.9995], ["Se", 0.1791, 0.0233, 0.119], ["W", 0.6778, 0.6901, 0.0593], ["Se", 0.3435, 0.3551, 0.0003], ["Se", 0.3459, 0.3574, 0.119], ["W", 0.8451, 0.0231, 0.0589], ["Se", 0.512, 0.6912, 0.9996], ["Se", 0.5114, 0.6903, 0.1194], ["W", 0.6783, 0.1894, 0.0579], ["Se", 0.3455, 0.8572, 0.9988], ["Se", 0.3442, 0.8562, 0.119], ["W", 0.8459, 0.5257, 0.0576], ["Se", 0.511, 0.1895, 0.9986], ["Se", 0.5134, 0.1901, 0.1186], ["W", 0.012, 0.8568, 0.0589], ["Se", 0.6769, 0.524, 0.9987], ["Se", 0.6792, 0.5233, 0.1184], ["W", 0.0138, 0.3575, 0.0576], ["Se", 0.6785, 0.022, 0.9987], ["Se", 0.679, 0.0248, 0.1186], ["O", 0.5152, 0.8795, 0.8289], ["Si", 0.885, 0.7244, 0.5517], ["Si", 0.8384, 0.2026, 0.4102], ["Si", 0.6497, 0.1694, 0.7647], ["Si", 0.1801, 0.6853, 0.3893], ["Si", 0.738, 0.4596, 0.6154], ["Zn", 0.2639, 0.0308, 0.542], ["Si", 0.2242, 0.0836, 0.3531], ["O", 0.2573, 0.4621, 0.5101], ["Zn", 0.2906, 0.329, 0.541], ["O", 0.3681, 0.9759, 0.2855], ["O", 0.873, 0.4117, 0.2909], ["Zn", 0.6772, 0.5838, 0.2806], ["Zn", 0.5759, 0.6246, 0.5338], ["O", 0.1058, 0.3712, 0.5826], ["O", 0.2805, 0.891, 0.5801], ["O", 0.1517, 0.1066, 0.3998], ["Zn", 0.1419, 0.2863, 0.8153], ["O", 0.8805, 0.05, 0.7481], ["O", 0.2304, 0.0286, 0.6505], ["O", 0.8635, 0.2775, 0.5575], ["O", 0.7655, 0.7195, 0.5161], ["O", 0.0321, 0.4707, 0.5052], ["O", 0.3192, 0.4007, 0.8312], ["Si", 0.6189, 0.9386, 0.3741], ["Zn", 0.4725, 0.2741, 0.2984], ["Si", 0.8722, 0.9486, 0.6085], ["O", 0.6428, 0.0778, 0.5781], ["O", 0.6421, 0.9275, 0.5079], ["O", 0.9726, 0.1545, 0.8367], ["O", 0.3006, 0.2204, 0.3221], ["Si", 0.3306, 0.7889, 0.5573], ["O", 0.9077, 0.6078, 0.8079], ["O", 0.1151, 0.7122, 0.2443], ["O", 0.2155, 0.6354, 0.5648], ["O", 0.8308, 0.9666, 0.2797], ["O", 0.9385, 0.9724, 0.9011], ["Zn", 0.1545, 0.3754, 0.3851], ["O", 0.47, 0.8175, 0.5825], ["O", 0.6393, 0.7127, 0.2554], ["Zn", 0.909, 0.6903, 0.3741], ["Si", 0.0667, 0.807, 0.4641], ["Si", 0.3859, 0.9594, 0.3429], ["O", 0.6389, 0.5012, 0.641], ["O", 0.9471, 0.8026, 0.4314], ["O", 0.3279, 0.8562, 0.6713], ["Si", 0.483, 0.4648, 0.6314], ["O", 0.878, 0.9487, 0.6646], ["O", 0.2368, 0.162, 0.5744], ["O", 0.9331, 0.0974, 0.5826], ["O", 0.7699, 0.3732, 0.4858], ["O", 0.9075, 0.2497, 0.6495], ["Zn", 0.46, 0.2373, 0.4804], ["O", 0.7145, 0.2102, 0.71], ["O", 0.1231, 0.3203, 0.7469], ["O", 0.8364, 0.5867, 0.5806], ["O", 0.5375, 0.6582, 0.8288], ["Si", 0.5958, 0.8072, 0.8057], ["Si", 0.7478, 0.354, 0.253], ["O", 0.5971, 0.2338, 0.2703], ["O", 0.2977, 0.7656, 0.783], ["O", 0.0558, 0.9331, 0.2288], ["O", 0.8237, 0.5064, 0.401], ["O", 0.7699, 0.0466, 0.3933], ["Si", 0.1141, 0.4559, 0.7431], ["O", 0.4695, 0.1009, 0.6261], ["Zn", 0.4299, 0.6558, 0.7093], ["O", 0.8261, 0.4303, 0.6529], ["O", 0.3073, 0.6172, 0.8615], ["Si", 0.5621, 0.1623, 0.5791], ["O", 0.5012, 0.6783, 0.4807], ["O", 0.0534, 0.6335, 0.353], ["O", 0.4688, 0.4704, 0.5706], ["Zn", 0.3367, 0.5452, 0.4489], ["O", 0.3228, 0.4117, 0.4049], ["O", 0.5953, 0.9205, 0.2467], ["O", 0.2837, 0.2228, 0.4809], ["O", 0.1772, 0.9692, 0.476], ["Zn", 0.468, 0.4135, 0.3777], ["O", 0.1403, 0.9263, 0.8979], ["O", 0.3303, 0.9656, 0.8356], ["O", 0.7128, 0.8753, 0.5904], ["O", 0.5486, 0.0163, 0.3482], ["O", 0.8276, 0.7482, 0.7584], ["Zn", 0.7872, 0.8587, 0.723], ["Si", 0.8434, 0.0712, 0.8021], ["O", 0.1461, 0.7442, 0.4378], ["Zn", 0.1872, 0.9022, 0.2613], ["O", 0.9684, 0.3024, 0.3767], ["O", 0.2325, 0.5794, 0.7125], ["Si", 0.2437, 0.1737, 0.6339], ["Zn", 0.767, 0.4521, 0.7959], ["O", 0.5822, 0.7895, 0.7468], ["Zn", 0.9192, 0.4415, 0.3566], ["O", 0.6254, 0.8363, 0.336], ["Si", 0.6227, 0.9316, 0.567], ["Si", 0.149, 0.0961, 0.458], ["O", 0.1151, 0.5108, 0.7983], ["O", 0.0734, 0.8642, 0.8047], ["O", 0.7692, 0.2554, 0.2148], ["Si", 0.3268, 0.9659, 0.6384], ["O", 0.7503, 0.9147, 0.8222], ["O", 0.0042, 0.0611, 0.4778], ["Si", 0.9549, 0.2449, 0.5949], ["O", 0.8813, 0.2263, 0.4662], ["Si", 0.7193, 0.376, 0.4303], ["O", 0.6546, 0.3236, 0.5827], ["O", 0.7514, 0.4907, 0.2356], ["Si", 0.6593, 0.8485, 0.2772], ["O", 0.3749, 0.8201, 0.4999], ["O", 0.1276, 0.1963, 0.6528], ["Si", 0.5097, 0.824, 0.4767], ["Zn", 0.863, 0.8853, 0.4785], ["O", 0.1171, 0.9515, 0.3236], ["O", 0.5822, 0.4465, 0.3272], ["O", 0.8638, 0.7019, 0.3092], ["O", 0.0099, 0.7448, 0.5172], ["Zn", 0.1909, 0.7316, 0.7125], ["Zn", 0.9392, 0.6084, 0.2718], ["Si", 0.1527, 0.4872, 0.5409], ["O", 0.3902, 0.3061, 0.6455], ["Zn", 0.5593, 0.0547, 0.259], ["Zn", 0.0145, 0.1544, 0.7043], ["O", 0.451, 0.5273, 0.9095], ["O", 0.6306, 0.2875, 0.7868], ["Zn", 0.9468, 0.887, 0.2883], ["O", 0.5013, 0.0312, 0.7613], ["Si", 0.2138, 0.6494, 0.8266], ["O", 0.3422, 0.0517, 0.3742], ["Si", 0.957, 0.7357, 0.7709], ["O", 0.5672, 0.3529, 0.4321], ["O", 0.4678, 0.1314, 0.5306], ["O", 0.7509, 0.1431, 0.7985], ["O", 0.4542, 0.5706, 0.6564], ["O", 0.0299, 0.7224, 0.7234], ["Si", 0.4, 0.545, 0.8558], ["Si", 0.4151, 0.9195, 0.8019], ["Si", 0.8498, 0.3257, 0.6845], ["O", 0.2118, 0.5691, 0.4054], ["O", 0.3086, 0.8058, 0.3612], ["O", 0.15, 0.7191, 0.8595], ["O", 0.9361, 0.8623, 0.5826], ["Si", 0.8836, 0.3368, 0.5041], ["O", 0.5276, 0.8642, 0.4209], ["O", 0.9644, 0.4154, 0.7229], ["O", 0.7262, 0.2507, 0.4027], ["Si", 0.1678, 0.8695, 0.8487], ["H", 0.8532, 0.2928, 0.1974], ["H", 0.1731, 0.6796, 0.2556], ["H", 0.8592, 0.0229, 0.2513], ["H", 0.017, 0.8792, 0.2003], ["H", 0.863, 0.9, 0.8842], ["H", 0.4313, 0.4359, 0.9139], ["H", 0.9605, 0.0506, 0.8797], ["H", 0.0625, 0.9427, 0.8981]]}, "structure_after_r2scan": {"lattice_angstrom": [[11.424, 0.0, 0.0], [-5.712, 9.894, 0.0], [0.0, 0.0, 27.746]], "sites_fractional": [["W", 0.1606, 0.7224, 0.0635], ["Se", 0.8279, 0.39, 0.0029], ["Se", 0.8282, 0.3921, 0.1218], ["W", 0.328, 0.0563, 0.0636], ["Se", 0.9952, 0.7242, 0.0028], ["Se", 0.9938, 0.7222, 0.1236], ["W", 0.1601, 0.2219, 0.0643], ["Se", 0.8261, 0.8877, 0.0041], ["Se", 0.8272, 0.8892, 0.1242], ["W", 0.3281, 0.5567, 0.0639], ["Se", 0.9941, 0.2213, 0.0034], ["Se", 0.9929, 0.2224, 0.1238], ["W", 0.4941, 0.8885, 0.0638], ["Se", 0.1621, 0.5566, 0.0031], ["Se", 0.1606, 0.5556, 0.1237], ["W", 0.4951, 0.3892, 0.064], ["Se", 0.1611, 0.0569, 0.0036], ["Se", 0.1624, 0.0567, 0.1237], ["W", 0.6595, 0.7218, 0.0642], ["Se", 0.3262, 0.3875, 0.0048], ["Se", 0.3282, 0.3896, 0.1242], ["W", 0.8266, 0.0552, 0.0637], ["Se", 0.4942, 0.7226, 0.0034], ["Se", 0.4937, 0.7225, 0.1245], ["W", 0.6608, 0.2219, 0.0631], ["Se", 0.3276, 0.8892, 0.0034], ["Se", 0.3273, 0.8892, 0.1239], ["W", 0.8276, 0.5581, 0.0629], ["Se", 0.4942, 0.2227, 0.0032], ["Se", 0.4955, 0.2223, 0.124], ["W", 0.9947, 0.8897, 0.0637], ["Se", 0.6599, 0.5565, 0.0033], ["Se", 0.6614, 0.5562, 0.1241], ["W", 0.9952, 0.3897, 0.063], ["Se", 0.6606, 0.0547, 0.0031], ["Se", 0.6597, 0.0554, 0.1237], ["O", 0.5225, 0.8838, 0.8282], ["Si", 0.887, 0.7168, 0.55], ["Si", 0.8387, 0.1925, 0.4105], ["Si", 0.6548, 0.1687, 0.7621], ["Si", 0.184, 0.6756, 0.3885], ["Si", 0.7405, 0.4508, 0.6134], ["Zn", 0.264, 0.0207, 0.5415], ["Si", 0.2276, 0.0676, 0.3528], ["O", 0.2596, 0.4517, 0.5072], ["Zn", 0.2922, 0.3211, 0.5411], ["O", 0.3741, 0.9705, 0.285], ["O", 0.8718, 0.3975, 0.2915], ["Zn", 0.6784, 0.5606, 0.2776], ["Zn", 0.5793, 0.6164, 0.5337], ["O", 0.1119, 0.3622, 0.5802], ["O", 0.2833, 0.8816, 0.5788], ["O", 0.1573, 0.0966, 0.3988], ["Zn", 0.1506, 0.2932, 0.8164], ["O", 0.885, 0.0514, 0.7468], ["O", 0.2344, 0.0196, 0.6491], ["O", 0.8681, 0.2716, 0.5578], ["O", 0.7674, 0.712, 0.5144], ["O", 0.0342, 0.4612, 0.5037], ["O", 0.3287, 0.4086, 0.8297], ["Si", 0.6241, 0.9277, 0.3733], ["Zn", 0.4756, 0.2484, 0.293], ["Si", 0.8758, 0.9411, 0.608], ["O", 0.6454, 0.0703, 0.5746], ["O", 0.6455, 0.9156, 0.5067], ["O", 0.9795, 0.16, 0.8349], ["O", 0.3101, 0.2052, 0.3222], ["Si", 0.3341, 0.7801, 0.556], ["O", 0.9146, 0.6047, 0.8067], ["O", 0.1175, 0.7012, 0.2433], ["O", 0.2195, 0.626, 0.5629], ["O", 0.8249, 0.9375, 0.2726], ["O", 0.9506, 0.9813, 0.9031], ["Zn", 0.1539, 0.3664, 0.3846], ["O", 0.4735, 0.8093, 0.5813], ["O", 0.6219, 0.6808, 0.2587], ["Zn", 0.9132, 0.6798, 0.3717], ["Si", 0.07, 0.7987, 0.4625], ["Si", 0.3908, 0.9468, 0.3419], ["O", 0.6424, 0.4922, 0.6398], ["O", 0.951, 0.7937, 0.4292], ["O", 0.3336, 0.848, 0.67], ["Si", 0.4863, 0.4574, 0.6317], ["O", 0.8817, 0.9406, 0.6639], ["O", 0.2392, 0.1534, 0.5737], ["O", 0.9374, 0.0899, 0.5818], ["O", 0.7716, 0.3642, 0.4853], ["O", 0.9172, 0.2463, 0.6488], ["Zn", 0.4604, 0.2282, 0.4787], ["O", 0.7211, 0.2057, 0.7074], ["O", 0.1314, 0.3203, 0.7464], ["O", 0.8358, 0.5769, 0.5778], ["O", 0.5469, 0.6641, 0.8301], ["Si", 0.6031, 0.8108, 0.8057], ["Si", 0.7563, 0.3383, 0.2496], ["O", 0.6017, 0.2155, 0.2619], ["O", 0.3052, 0.7653, 0.7819], ["O", 0.0657, 0.9254, 0.2286], ["O", 0.8249, 0.4969, 0.4007], ["O", 0.7735, 0.0368, 0.3936], ["Si", 0.1209, 0.4547, 0.7425], ["O", 0.4731, 0.0916, 0.6243], ["Zn", 0.4368, 0.6534, 0.7103], ["O", 0.8328, 0.4238, 0.6497], ["O", 0.3141, 0.6208, 0.8609], ["Si", 0.5636, 0.1537, 0.5769], ["O", 0.5038, 0.6666, 0.4797], ["O", 0.0558, 0.6226, 0.353], ["O", 0.4693, 0.4646, 0.5709], ["Zn", 0.3442, 0.5329, 0.446], ["O", 0.3233, 0.4, 0.4006], ["O", 0.583, 0.8919, 0.2476], ["O", 0.2846, 0.2151, 0.4803], ["O", 0.18, 0.961, 0.4752], ["Zn", 0.4558, 0.3863, 0.3695], ["O", 0.1517, 0.9301, 0.8982], ["O", 0.3345, 0.9665, 0.8332], ["O", 0.7164, 0.8689, 0.5899], ["O", 0.5532, 0.0041, 0.3473], ["O", 0.8322, 0.7452, 0.7579], ["Zn", 0.7938, 0.8586, 0.7236], ["Si", 0.8499, 0.0747, 0.8011], ["O", 0.1522, 0.7377, 0.4368], ["Zn", 0.1946, 0.8907, 0.2598], ["O", 0.9687, 0.293, 0.3774], ["O", 0.2397, 0.5776, 0.7117], ["Si", 0.2475, 0.165, 0.6334], ["Zn", 0.7718, 0.4524, 0.793], ["O", 0.5881, 0.7899, 0.7467], ["Zn", 0.919, 0.4315, 0.3565], ["O", 0.6355, 0.8263, 0.3363], ["Si", 0.6261, 0.9235, 0.5657], ["Si", 0.1517, 0.0875, 0.457], ["O", 0.122, 0.5109, 0.7973], ["O", 0.0747, 0.8636, 0.8057], ["O", 0.7955, 0.2464, 0.2148], ["Si", 0.3309, 0.957, 0.6373], ["O", 0.7578, 0.919, 0.8214], ["O", 0.0057, 0.0509, 0.476], ["Si", 0.961, 0.2379, 0.5941], ["O", 0.8804, 0.215, 0.4667], ["Si", 0.7196, 0.3661, 0.4298], ["O", 0.6555, 0.3152, 0.5807], ["O", 0.7581, 0.475, 0.2325], ["Si", 0.6535, 0.824, 0.2765], ["O", 0.3792, 0.8113, 0.4987], ["O", 0.1312, 0.1872, 0.6524], ["Si", 0.5127, 0.8125, 0.4757], ["Zn", 0.8644, 0.875, 0.4758], ["O", 0.1182, 0.9363, 0.3238], ["O", 0.5815, 0.4196, 0.3231], ["O", 0.8654, 0.6855, 0.3065], ["O", 0.012, 0.7371, 0.5155], ["Zn", 0.1988, 0.7297, 0.714], ["Zn", 0.9419, 0.5927, 0.2686], ["Si", 0.1567, 0.4782, 0.5384], ["O", 0.3941, 0.2974, 0.6446], ["Zn", 0.5621, 0.0365, 0.2542], ["Zn", 0.0253, 0.1544, 0.7054], ["O", 0.4581, 0.534, 0.9101], ["O", 0.6355, 0.2895, 0.7815], ["Zn", 0.9502, 0.8705, 0.2855], ["O", 0.5063, 0.0304, 0.7591], ["Si", 0.2197, 0.6502, 0.8259], ["O", 0.3434, 0.0337, 0.3747], ["Si", 0.963, 0.7355, 0.7711], ["O", 0.5678, 0.343, 0.4309], ["O", 0.4675, 0.122, 0.5289], ["O", 0.7561, 0.1456, 0.7968], ["O", 0.4596, 0.5627, 0.6583], ["O", 0.0413, 0.7279, 0.7239], ["Si", 0.4087, 0.5503, 0.8564], ["Si", 0.421, 0.9204, 0.8005], ["Si", 0.8575, 0.3219, 0.6829], ["O", 0.215, 0.5592, 0.4054], ["O", 0.313, 0.7922, 0.3593], ["O", 0.1552, 0.7202, 0.8581], ["O", 0.9382, 0.8541, 0.5812], ["Si", 0.885, 0.3278, 0.5039], ["O", 0.5316, 0.8519, 0.4199], ["O", 0.9714, 0.414, 0.7213], ["O", 0.7259, 0.2394, 0.4028], ["Si", 0.1733, 0.8711, 0.8487], ["H", 0.8852, 0.2868, 0.2015], ["H", 0.1749, 0.662, 0.2425], ["H", 0.8488, 0.985, 0.2422], ["H", 0.032, 0.8781, 0.1984], ["H", 0.8722, 0.907, 0.8881], ["H", 0.4202, 0.4408, 0.9193], ["H", 0.97, 0.0566, 0.881], ["H", 0.0751, 0.9478, 0.8999]]}, "definitions": "The barrier for holes is the channel's valence edge less the insulator's, and that for electrons is the insulator's conduction edge less the channel's. By our own rule, the glass's valence edge passes over one filled level for every 20 anions, which in oxides usually puts it 0.2 to 0.7 eV under the highest, and with nitrogen can put it further. Its conduction edge passes over up to as many empty levels that are spread over fewer than ten atoms.", "run_times": ["r²SCAN and HSE06 on the channel in our DFT code, 2 runs (3 to 12 atoms): 24 to 45 s each on 16 vCPUs (AMD EPYC, Intel Xeon).", "melt, quench and vibrations of the glass with PET-MAD, 6 runs (122 atoms): 2,697 to 2,878 s each on 4 vCPUs (AMD EPYC).", "r²SCAN relaxation of the glass in our DFT code, 6 runs (122 atoms): 126 to 571 s each on 16 vCPUs (AMD EPYC).", "levels of the glass in our DFT code, once with HSE06 and twice with dielectric-dependent PBE0, 6 runs (122 atoms): 327 to 567 s each on 16 vCPUs (AMD EPYC, Intel Xeon).", "melt and quench of the film with PET-MAD, 16 runs (155 atoms): 1,751 to 3,048 s each on 4 vCPUs (AMD EPYC).", "relaxation of the sheet on the film with PET-MAD and D3, 16 runs (191 atoms): 225 to 1,065 s each on 4 vCPUs (AMD EPYC).", "r²SCAN+rVV10 relaxation of the stack in our DFT code, 16 runs (191 atoms): 89 to 260 s each on 16 vCPUs (AMD EPYC, Intel Xeon)."]}